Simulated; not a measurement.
{"formula": "Zr2V3Rh", "space_group": "R-3m", "property": "electric field gradients and quadrupole couplings", "method": {"name": "r²SCAN", "program": "dft", "known_error": "In our tests on 74 crystals, 83 quadrupole couplings of various elements lay typically 10% from the measured ones, and within 25% four times in five, though small ones can be far off."}, "notes": ["The gradients are for atoms at rest. Vzz is the tensor's principal value of largest size. A coupling is the size of eQVzz/h, for the isotope's tabulated quadrupole moment Q (Stone, IAEA, INDC(NDS)-0833, 2021)."], "caution": "Some of these results are doubtful; see the notes after them.", "values": {"sites": {"Zr": {"Vzz_1e21_V_per_m2": -4.5, "asymmetry": 0.0, "isotope": "91Zr", "quadrupole_coupling_size_MHz": 19.1, "highest_NQR_line_MHz": 5.74}, "V": {"Vzz_1e21_V_per_m2": 1.1, "asymmetry": 0.58, "Vzz_axis": "at right angles to c", "isotope": "51V", "quadrupole_coupling_size_MHz": 1.39, "highest_NQR_line_MHz": 0.287}, "Rh": {"Vzz_1e21_V_per_m2": 0.65, "asymmetry": 0.0}}}, "structure": {"cell": {"a": 5.177, "c": 12.784}, "sites": [["Zr", "6c", 0, 0, 0.3748], ["V", "9d", 0.5, 0, 0.5], ["Rh", "3a", 0, 0, 0]], "relaxed_in": "r²SCAN", "starting_structure": "a calculated one from the Alexandria database"}, "ground_state": {"method": "r²SCAN", "program": "dft", "energy_above_hull_meV_per_atom": 0, "magnetic_order": "none"}, "notes_on_the_results": {"notes": ["By Löwdin's projections, V's d orbitals hold 3.95 electrons, and dxy + dx²−y² − (dxz + dyz)/2 − dz² is −0.04, with z along the axis of Vzz. These counts move charge from anions to cations, so they compare only between sites with like neighbours, and to about 0.03 electron. A positive imbalance makes Vzz more positive, but uneven p orbitals, which aren't counted, often outweigh it.", "At Zr and Rh, a coarser mesh of k-points may change the gradient by up to a quarter, or by 0.04 × 10²¹ V/m² where it is small."]}, "run_times": {"this_property": ["r²SCAN single point with electric field gradients (6 atoms, 16×16×16 k-mesh): 11 s on 16 vCPUs (AMD EPYC).", "r²SCAN single point with electric field gradients (6 atoms, 12×12×12 k-mesh): 17 s on 4 vCPUs (AMD EPYC).", "r²SCAN single point (6 atoms, 1,024 k-points): 16 s on 4 vCPUs (AMD EPYC).", "Together these used 5.1 vCPU-minutes."]}}